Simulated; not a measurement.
{"formula": "LuCuS2", "space_group": "P3m1", "property": "surface energy and band edges", "of": {"face": "(2 0 -2 1)", "terminations": ["S, with Lu at 0.64 Å beneath it as cut", "S, with Cu at 0.60 Å beneath it as cut"]}, "method": {"name": "r²SCAN on a slab, with HSE06 for the band edges that are marked so", "program": "dft", "known_error": "In our tests on ten faces, ionisation energies were on average 0.4 eV off in HSE06 and 0.8 in r²SCAN, and up to 1.1 and 1.7 too low (MgO), and seven faces' affinities 0.3 and 0.4 eV off on average, and up to 0.9 and 1.2; the surface energy is untested."}, "notes": ["The cut breaks 8.3 Lu–S (2.62 to 2.75 Å) and 6.2 Cu–S (2.35 Å) bonds per nm², besides 6.2 Lu–Cu (3.26 Å) contacts, for the two new faces together.", "The slab's two sides differ, so its energy and stress are their means, and any pair of numbers is in the order of the terminations.", "The slab is bare and stoichiometric. A learned potential (PET-OMat) chose its cut and starting positions, from which r²SCAN relaxed it, with its middle held. A reconstruction may have been missed.", "The remaining notes are on the crystal's structure and ground state.", "r²SCAN puts Cu's and Ag's filled d levels too high, so such a compound's gap is typically 0.6 to 1.1 eV too narrow, and can close."], "caution": "Some of these results are doubtful; see the notes after them.", "values": {"mean_surface_energy_J_per_m2": 0.65, "ionisation_energy_eV": [5.23, 5.49], "electron_affinity_eV": [3.6, 3.86], "ionisation_energy_hse06_eV": [5.84, 6.13], "electron_affinity_hse06_eV": [3.42, 3.72], "mean_tensile_surface_stress_averaged_over_directions_N_per_m": 0.2, "outer_atoms_move_out_from_slab_middle_A": [{"S": 0.01}, {"S": 0.05}]}, "structure": {"cell": {"a": 3.839, "c": 6.069}, "sites": [["Lu", "1a", 0, 0, 0], ["Cu", "1b", "1/3", "2/3", 0.3935], ["S", "1b", "1/3", "2/3", 0.7696], ["S", "1c", "2/3", "1/3", 0.267]], "relaxed_in": "r²SCAN", "starting_structure": "a calculated one from the Materials Project", "slab": {"atoms": 44, "thickness_A": 17.6, "surface_cell": {"a": 3.84, "b": 12.73, "gamma": 81.3}}}, "ground_state": {"method": "r²SCAN", "program": "dft", "energy_above_hull_meV_per_atom": 0, "magnetic_order": "none"}, "notes_on_the_results": {"notes": ["Relaxing forms new Cu–S bonds of 2.51 Å in place of severed ones.", "It moves Cu atoms by up to 2.4 Å, so the values are of a face that has rearranged, and may no longer end as it was cut."]}, "run_times": {"this_property": ["The learned potential PET-OMat, first guess at the structure, which DFT may not use (4 atoms): 18 s on 4 vCPUs (AMD EPYC).", "The learned potential PET-OMat, screening and relaxations of candidate slabs, 5 runs (at most 128 atoms): from 30 s (1 face) to 1.8 min (12 faces) on 16 vCPUs, summing to 4.6 min.", "r²SCAN single point, 17 runs: from 22 s (28 atoms, 18 k-points, cell with vacuum) to 8.6 min (80 atoms, 45 k-points, cell with vacuum) on 16 vCPUs (Intel Xeon), summing to 33 min.", "r²SCAN single point, 13 runs: from 6 s (4 atoms, 198 k-points) to 2.4 min (4 atoms, 2,760 k-points) on 4 vCPUs, summing to 12 min.", "r²SCAN relaxation in a fixed cell, 6 runs (cell with vacuum): from 32 s (28 atoms, 10 k-points, 5 steps) to 3.5 min (80 atoms, 6 k-points, 6 steps) on 16 vCPUs (Intel Xeon), summing to 8.7 min.", "r²SCAN single point with band energies, 3 runs (cell with vacuum): from 87 s (40 atoms, 18 k-points, bands at 21 k-points) to 5.4 min (80 atoms, 16 k-points, bands at 15 k-points) on 16 vCPUs (Intel Xeon), summing to 11 min.", "r²SCAN single point with band energies (4 atoms, 144 k-points, bands at 1 k-point): 5 s on 4 vCPUs (Intel Xeon).", "HSE06 single point with band energies (4 atoms, 144 k-points, bands at 1 k-point): 13 s on 16 vCPUs (Intel Xeon).", "HSE06 single point, 3 runs (cell with vacuum): from 1.9 min (28 atoms, 4 k-points) to 6.0 min (56 atoms, 5 k-points) on 16 vCPUs (Intel Xeon), summing to 11 min.", "Together these used 19 vCPU-hours.", "These runs were for 6 cuts of its faces together."]}}